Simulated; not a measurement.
{"formula": "Ag9Ga2Sn", "space_group": "P4/mmm", "property": "electric field gradients and quadrupole couplings", "method": {"name": "r²SCAN", "program": "dft", "known_error": "In our tests on 74 crystals, 83 quadrupole couplings of various elements lay typically 10% from the measured ones, and within 25% four times in five, though small ones can be far off."}, "notes": ["Spin–orbit coupling is left out, which can move the gradients at and beside Sn. In our tests it moved some heavy elements' by next to nothing, and Bi's in Bi₂Se₃ by over half.", "The remaining notes are on the crystal's structure and ground state.", "r²SCAN puts grey tin, the reference for Sn, about 0.1 eV per atom too far below white tin, the metal (against the real difference in Mehl et al., arXiv:2010.07168). So a metal's formation energy can be about 0.1 eV too high for each Sn atom, as our fit to measured intermetallics also finds, with a wide scatter. That changes its energy above the hull only where elemental Sn is a competing phase."], "caution": "Some of these results are doubtful; see the notes after them.", "structure": {"cell": {"a": 4.113, "c": 12.469}, "sites": [["Ag", "1a", 0, 0, 0], ["Ag", "2e", 0, 0.5, 0.5], ["Ag", "2g", 0, 0, 0.3383], ["Ag", "4i", 0, 0.5, 0.1764], ["Ga", "2h", 0.5, 0.5, 0.337], ["Sn", "1c", 0.5, 0.5, 0]], "relaxed_in": "r²SCAN", "starting_structure": "a calculated one from the Alexandria database"}, "values": {"sites": null}, "ground_state": {"method": "r²SCAN", "program": "dft", "energy_above_hull_meV_per_atom": 45, "magnetic_order": "none"}, "notes_on_the_results": {"notes": ["The gradients are for atoms at rest. Vzz is the tensor's principal value of largest size, in 10²¹ V/m², and η its asymmetry. C_Q is the size of eQVzz/h, for ⁶⁹Ga, which has spin 3/2 and Q = +171 mb (Stone, IAEA, INDC(NDS)-0833, 2021). A site's number counts its element's sites in the structure's order. None is given as a value, since a gradient at Ga didn't settle.", "The gradient at Ga didn't settle, since its Vzz of about −0.18 changes by 0.06 on a coarser mesh of k-points.", "Vzz at other sites: Ag1 −1.31, Ag2 −3.48, Ag3 −3.64, Ag4 −2.75, Sn +1.67.", "At another element's site that isn't called unsure, a coarser mesh of k-points may change the gradient by up to a quarter, or by 0.04 × 10²¹ V/m² where it is small."]}, "run_times": {"this_property": ["r²SCAN single point with electric field gradients (12 atoms, 968 k-points): 18 s on 16 vCPUs (Intel Xeon).", "r²SCAN single point with electric field gradients (12 atoms, 432 k-points): 20 s on 4 vCPUs (AMD EPYC).", "Together these used 6.1 vCPU-minutes."]}}